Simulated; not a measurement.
{"formula": "LaAlGe", "space_group": "I4_1md", "property": "surface energy and work function", "of": {"face": "(0 0 1)", "terminations": ["Al, with La at 1.23 Å beneath it as cut", "Ge, with La at 1.24 Å beneath it as cut"]}, "method": {"name": "r²SCAN on a slab", "program": "dft", "known_error": "In our r²SCAN tests, work functions were 0.2 eV too low on average and up to 0.7 (37 faces of 16 crystals), and five elements' mean surface energies within 21% of measurement; compounds' are untested."}, "notes": ["The surface stress is rough: in our test on one face of a metal, it went from 0.8 to 1.9 N/m with the mesh and the thickness.", "The cut breaks 10.4 Al–Ge (2.51 Å), 10.4 La–Al (3.29 Å) and 10.4 La–Ge (3.29 Å) bonds per nm², for the two new faces together.", "The slab's two sides differ, so its energy and stress are their means, and any pair of numbers is in the order of the terminations.", "The slab is bare and stoichiometric. A learned potential (PET-OMat) chose its cut and starting positions, from which r²SCAN relaxed it, with its middle held. A reconstruction may have been missed, and no other thickness was tried."], "values": {"mean_surface_energy_J_per_m2": 1.37, "work_function_eV": [4.45, 4.63], "mean_tensile_surface_stress_averaged_over_directions_N_per_m": 1.9, "outer_atoms_move_out_from_slab_middle_A": [{"Al": 0.15}, {"Ge": 0.02}]}, "structure": {"cell": {"a": 4.377, "c": 14.759}, "sites": [["La", "4a", 0, 0, 0], ["Al", "4a", 0, 0, 0.4167], ["Ge", "4a", 0, 0, 0.5837]], "relaxed_in": "r²SCAN", "starting_structure": "a measured one from the Crystallography Open Database", "slab": {"atoms": 12, "thickness_A": 14.8, "surface_cell": {"a": 4.38, "b": 4.38, "gamma": 90.0}}}, "ground_state": {"method": "r²SCAN", "program": "dft", "energy_above_hull_meV_per_atom": 0, "magnetic_order": "none"}, "notes_on_the_results": {"notes": ["Another cut of this face gives 1.26 J/m², as the mean of its two sides."]}, "run_times": {"this_property": ["The learned potential PET-OMat, first guess at the structure, which DFT may not use (6 atoms): 10 s on 4 vCPUs (AMD EPYC).", "The learned potential PET-OMat, screening and relaxations of candidate slabs, 3 runs (at most 112 atoms): from 26 s (1 face) to 2.0 min (12 faces) on 16 vCPUs, summing to 3.0 min.", "r²SCAN relaxation in a fixed cell, 4 runs (cell with vacuum): from 26 s (12 atoms, 81 k-points, 4 steps) to 88 s (24 atoms, 45 k-points, 5 steps) on 16 vCPUs (AMD EPYC), summing to 4.1 min.", "r²SCAN single point, 5 runs: from 24 s (12 atoms, 169 k-points, cell with vacuum) to 2.7 min (24 atoms, 91 k-points, cell with vacuum) on 16 vCPUs (AMD EPYC), summing to 6.1 min.", "r²SCAN single point, 3 runs (6 atoms): from 94 s (1,521 k-points) to 2.8 min (1,456 k-points) on 4 vCPUs (AMD EPYC), summing to 7.1 min.", "Together these used 4.0 vCPU-hours.", "These runs were for 4 cuts of its faces together."]}}